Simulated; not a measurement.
{"formula": "MgCu2", "space_group": "P6_3/mmc", "property": "vacancy", "of": {"defect": "Mg vacancy", "charge": 0}, "method": {"name": "r²SCAN supercell, relaxed in a fixed cell", "program": "dft", "known_error": "In 25 pure metals the vacancy's energy was 0.3 eV from the measured one on average and up to 1.1 eV off; no alloy or metallic compound was checked, and of magnetic compounds only two oxides, whose O vacancies were 0.3 and 0.9 eV too high."}, "notes": ["It is in a supercell of 48 atoms that repeats every 9.4 Å.", "In the compound the chemical potential of Mg is at most its element's, and wherever it is lower, the vacancy costs less by as much."], "values": {"formation_energy_with_its_atom_put_in_its_element_eV": 1.76, "the_same_with_no_atom_moved_eV": 1.9, "element_as": "hcp Mg (space group P6_3/mmc)", "change_of_net_moment_muB": 0.0}, "structure": {"cell": {"a": 4.925, "c": 8.016}, "sites": [["Mg", "4f", "1/3", "2/3", 0.0621], ["Cu", "2a", 0, 0, 0], ["Cu", "6h", 0.831, 0.662, 0.25]], "relaxed_in": "r²SCAN", "starting_structure": "a calculated one from the Alexandria database"}, "ground_state": {"method": "r²SCAN", "program": "dft", "energy_above_hull_meV_per_atom": 0, "magnetic_order": "none"}, "notes_on_the_results": {"notes": ["Relaxing moves the nearest atoms: 12 Cu by 0.03 Å outwards on average; 4 Mg by 0.17 Å inwards on average.", "A learned potential (PET-OMat) gave DFT its first guess. It also pushed the atoms around this vacancy to look for other minima, and the lowest that it reached in that way led DFT to a higher form. Also relaxed: the same site from a pushed guess, 0.19 eV higher (its largest move is Cu's 2.94 Å and its shortest new contact is Cu–Cu at 2.83 Å). That comparison is only on the relaxation's coarser k-points."]}, "run_times": {"this_property": ["The learned potential PET-OMat, relaxations of a supercell with a vacancy (47 atoms, 1 defect position): 33 s on 16 vCPUs (AMD EPYC).", "r²SCAN relaxation in a fixed cell, 3 runs (3×3×3 k-mesh, 4 steps): from 32 s (48 atoms) to 38 s (47 atoms) on 16 vCPUs (AMD EPYC), summing to 1.8 min.", "r²SCAN single point, 6 runs (47 atoms): from 56 s (3×3×3 k-mesh, spin-polarised) to 2.1 min (6×6×6 k-mesh) on 16 vCPUs, summing to 7.6 min.", "r²SCAN single point, 2 runs (12 atoms): 16 s (108 k-points) and 64 s (864 k-points) on 4 vCPUs (Intel Xeon).", "Together these used 2.7 vCPU-hours.", "Its runs, timed or not, include those on the perfect crystal, but not any shared ones behind its element's energy."]}}